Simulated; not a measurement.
{"fragment": "AlCl4", "formula": "AlCl4", "face": "θ-CuAl₂(001)", "about": "Part of a network of reactions for the thermal atomic layer deposition of CuAl2 on itself. The slab was cut from the crystal at rev-vdW-DF2's lattice (a = 6.044, c = 4.870 Å), and is 7.1 Å thick, with its lowest 55% of atoms held and Al outermost. In rev-vdW-DF2 it had the lowest surface energy of 29 endings of 9 low-index faces that aren't polar, each in its smallest cell, at chemical potentials midway between those of the film's equilibria with its two neighbouring solids. In rev-vdW-DF2's tests of this slab with Cl, CO and an adatom, a finer k-mesh than the energies' moved an energy of adsorption by up to 0.07 eV (5.8%), a wider cell (where the site was the same) by 0.02 eV (1.8%), and more held layers by 0.10 eV (8.0%), where the percentages are of those energies' mean size. The film is taken to be this form of the crystal, though it may grow in another, or be amorphous.", "method": "Plane-wave PAW DFT. rev-vdW-DF2 made the structures and vibrations, from starts that learned potentials proposed, and r²SCAN+rVV10, optB88-vdW and RPBE are single points on those structures. optB88-vdW is close kin to rev-vdW-DF2, so their agreement shows little, and RPBE has no dispersion, so it binds large fragments too weakly. A star marks what is adsorbed. Each fragment is alone in its cell on a clean face, where a film that grows is crowded and rough. Energies are electronic, with no zero-point energy unless they say so. The slab is Al64Cu24, with its lowest 48 atoms held, in a cell of 1.46 nm² by 25 Å, with a dipole correction. Its k-mesh is 3×3 for structures and 3×3 for energies, which are extrapolated from a Gaussian smearing of 0.2 eV. Each energy had a search for lower electronic states. rev-vdW-DF2's also tested for a magnet, and the other methods have spin only where it found one. Free molecules and solids were relaxed in rev-vdW-DF2 too, in cells and meshes of their own, and each method has one cutoff for them and the slab. Atoms count as bonded within 1.22 times the sum of their covalent radii plus 0.1 Å, and hollows of different stacking aren't told apart. Wavenumbers are with the slab held still, so by the reduced mass the stretch of a bond to one of its atoms is too low, by up to about half where that atom is much the lighter.", "search": "The learned potential PET-MAD relaxed 112 starts, which were made by docking it at random sites. It then tried 96 changes to the lowest. Another learned potential relaxed 144 more starts. DFT relaxed 5 of the proposed structures.", "known_errors": ["Against 9 binding energies of H, O and small molecules on Ru, Rh and Ir, derived from measurements, the mean absolute error was 0.33 eV (29% of the mean size) in rev-vdW-DF2, 0.49 (43%) in r²SCAN+rVV10, 0.33 (29%) in optB88-vdW and 0.29 (25%) in RPBE. In rev-vdW-DF2, all of them were too strong. RPBE's error is mostly that of NH₃ and two alkanes, which it binds too weakly or not at all. In rev-vdW-DF2, 7 differences between them of over 0.2 eV (0.61 on average) were 25% off, and 100% had the right sign. So rev-vdW-DF2 missed our pass mark (0.2 eV and 25%, with differences under 50% off and 85% right in sign). Trends between faces are barely tested. No measured case had a halogen, a precursor or a large ligand, or was on Mo or a compound.", "In all 26 whole reactions that were checked against tabulated enthalpies (of metal halides, carbonyls and RuO₄), all four methods put the way from the gaseous precursor to the film too far uphill, by a mean 1.6 to 1.9 eV a molecule (47% to 57% of the mean size). Their spread doesn't show this error, and how it's shared among the steps is unknown.", "A random 75 early fragments were searched again, about three times as hard and from another seed. In rev-vdW-DF2 that found a state over 0.1 eV lower (3% of a mean formation energy) in 6 of them, by at most 0.8 eV. The larger ones among them had had about 50 to 65 starts on PET-MAD, where later ones have 112."], "first_starts_that_became_something_else_on_PET-MAD": {"AlCl3* + Cl*": 36, "AlCl2* + 2 Cl*": 1}, "formation_energy_eV": {"reaction": "Al(solid) + 4 HCl(g) → AlCl4* + 2 H2(g)", "rev-vdW-DF2": -6.42, "r²SCAN+rVV10": -6.67, "optB88-vdW": -6.85, "RPBE": -5.17, "range": "1.68 eV, 27% of their mean size (0.43 eV without RPBE)", "signs": "agree"}, "in_rev-vdW-DF2": {"bonded": "Al to 2 Al; Cl to 1 Al (×3)", "bonds_to_the_slab_Å": {"Al1–Al(s)": [2.62, 3.07], "Cl2–Al(s)": [2.38], "Cl3–Al(s)": [2.28], "Cl5–Al(s)": [2.28]}, "own_bonds_Å": {"Al1–Cl2": 2.32, "Al1–Cl3": 2.5, "Al1–Cl4": 2.13, "Al1–Cl5": 2.51}, "bader_charge_e": "not given, as its basins were doubtful", "work_function_eV": {"clean": 4.06, "with_it": 4.91}, "largest_move_of_a_slab_atom_Å": 0.29, "poses_and_their_eV_above_it_on_the_structures_mesh": [["Al to 2 Al; Cl to 1 Al (×3)", 0.0], ["Cl to 1 Al (×3)", 0.14], ["Cl to 1 Al (×3)", 0.21], ["Al to 4 Al and 1 Cu; Cl to 1 Al (×4)", 0.3]], "structure_Å": "Al1 0.00 0.00 2.51; Cl2 -1.64 1.64 2.53; Cl3 -1.88 -1.66 2.46; Cl4 0.67 -0.66 4.41; Cl5 1.66 1.88 2.45; Al(s) 0.65 -0.65 0.05; Al(s) -1.40 1.41 0.16; Al(s) -2.35 -1.74 0.23; Al(s) 1.75 2.35 0.22"}, "doubts": ["Some of these results are doubtful; see the notes after them."], "notes_on_the_results": {"doubts": ["In DFT 1 of its 5 starts didn't stay whole, and the lowest of those became AlCl3* + Cl*, so this minimum may be a high and short-lived one, whose energy is no guide to how strongly the face binds it."]}, "run_times": ["a search for a fragment's poses with the learned potential PET-MAD (93 atoms): 482 s on 16 vCPUs (AMD EPYC).", "relaxations with a learned potential, and not DFT (93 atoms): 21 s on one shared H100.", "rev-vdW-DF2 relaxation of a slab, 6 runs (88 to 93 atoms): 45 to 237 s each on 16 vCPUs (AMD EPYC).", "rev-vdW-DF2 single point on a slab, with a search for lower electronic states, 3 runs (88 to 93 atoms): 29 to 274 s each on 16 vCPUs (AMD EPYC).", "r²SCAN+rVV10 single point on a slab, with a search for lower electronic states, 2 runs (88 to 93 atoms): 112 to 191 s each on 16 vCPUs (AMD EPYC).", "optB88-vdW single point on a slab, with a search for lower electronic states, 2 runs (88 to 93 atoms): 32 to 85 s each on 16 vCPUs (AMD EPYC).", "RPBE single point on a slab, with a search for lower electronic states, 2 runs (88 to 93 atoms): 34 to 54 s each on 16 vCPUs (AMD EPYC).", "rev-vdW-DF2 force constants of an adsorbate by finite differences in the DFT code (93 atoms): 741 s on 16 vCPUs (AMD EPYC)."]}